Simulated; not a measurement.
{"formula": "Li2Si2O5", "space_group": "Ccc2", "property": "relaxed structure and formation energy", "method": {"name": "r²SCAN", "program": "dft", "known_error": "On oxides and halides in our tests, it missed measured formation enthalpies by 0.07 eV per atom and volumes by 1% on average. Its competing phases and elements may have used any of our builds. Put on one zero, their energies agreed within 0.13 meV per atom in nine of ten, but about one magnetic run in fifty ended in another state."}, "notes": ["A learned potential took the relaxation's first steps, and DFT finished it. No distortion of lower symmetry was looked for, except any that an order of spins or orbitals brings, so the crystal may be unstable against one.", "The hull is built from a list of measured and predicted phases of these elements, in the same method. Most of those were relaxed by a learned potential and then loosely by DFT, which in a few left the potential's cell as it was.", "A label such as O1 counts that element's sites, in the structure's order.", "The formation energy is relative to bcc Li, diamond Si and O₂ molecules.", "The gap in r²SCAN is typically 20 to 30% too narrow, by our tests."], "structure": {"cell": {"a": 5.805, "b": 14.633, "c": 4.779}, "sites": [["Li", "8d", 0.1518, 0.0572, 0], ["Si", "8d", 0.1557, 0.3521, 0.5021], ["O", "4c", 0.25, 0.25, 0.5604], ["O", "8d", 0.0942, 0.3626, 0.1664], ["O", "8d", 0.169, 0.0713, 0.5972]], "relaxed_in": "r²SCAN", "before_relaxation": {"source": "a measured one from the Crystallography Open Database", "space_group": "Ccc2", "cell": {"a": 5.807, "b": 14.582, "c": 4.773}, "sites": [["Li", "8d", 0.1516, 0.0582, 0], ["Si", "8d", 0.1552, 0.3516, 0.4976], ["O", "4c", 0.25, 0.25, 0.5539], ["O", "8d", 0.0924, 0.3623, 0.1616], ["O", "8d", 0.1703, 0.0722, 0.5878]]}}, "values": {"formation_energy_eV_per_atom": -2.833, "energy_above_hull_meV_per_atom": 0, "cohesive_energy_eV_per_atom": 5.8, "band_gap_eV": 5.95, "gap_is_direct": false, "least_direct_gap_eV": 6.05, "density_g_per_cm3": 2.46, "volume_Å3_per_atom": 11.28, "magnetic_order": "none", "dimensions_of_bonding": 3, "is_polar": true, "nearest_neighbours_Å": {"Si–O": 1.58, "Li–O": 1.93}, "neighbours": {"Li": "4 O (1 at 1.93, 2 at 1.94 and 1 at 2.05 Å) [LiO₄ tetrahedron, angles 95 to 123°]", "Si": "4 O at 1.58 to 1.66 Å [SiO₄ tetrahedron, angles 105 to 113°]", "O1": "2 Si at 1.62 Å (160° apart)", "O2": "2 Si at 1.65 and 1.66 Å (130° apart) and 1 Li at 2.05 Å", "O3": "1 Si at 1.58 Å and 3 Li (1 at 1.93 and 2 at 1.94 Å)"}, "shortest_distances_of_other_pairs_Å": {"Li–Li": 2.43, "Li–Si": 2.94, "Si–Si": 3.0}, "lowest_mixture_of_other_formulas": [{"formula": "Li2Si3O7", "space_group": "Pbcm", "share_of_atoms": 0.667, "formation_energy_eV_per_atom": -2.879, "structure_is_from": "the Materials Project"}, {"formula": "Li2SiO3", "space_group": "Cmc2_1", "share_of_atoms": 0.333, "formation_energy_eV_per_atom": -2.734, "structure_is_from": "the Materials Project"}], "energy_above_that_mixture_meV_per_atom": -2}, "measured": ["Measured at 293 K: a = 5.807 Å, b = 14.582 Å and c = 4.773 Å (Acta Crystallographica B, 1998; COD 2003027). The relaxed volume is 0.4% larger. In the measured cell, the relaxed fractional coordinates put every atom within 0.03 Å of its measured place.", "The measured enthalpy of formation is −2.948 eV per atom, at 298 K, by hydrofluoric acid solution calorimetry, taken here to be of the form with space group Ccc2 (Bennington et al., Bureau of Mines Report of Investigations 8187, 1976).", "The measured isotropic Young's modulus is 122 GPa, at room temperature, by ultrasonic resonance, on a fully crystallised glass-ceramic (Mastelaro and Zanotto, Journal of Non-Crystalline Solids, 1999).", "The measured heat capacity is 16.08 J/(K·mol of atoms), at 298 K, by adiabatic calorimetry (Bennington et al., Bureau of Mines Report of Investigations 8187, 1976).", "The measured standard entropy is 13.57 J/(K·mol of atoms), at 298 K, by adiabatic calorimetry (Bennington et al., Bureau of Mines Report of Investigations 8187, 1976).", "The measured linear thermal expansion is 10 × 10⁻⁶/K, from 298 to 673 K, by x-ray diffraction, on a powder (Mastelaro and Zanotto, Journal of Non-Crystalline Solids, 1999). Expansion usually quickens as a crystal warms, so a value that takes in higher temperatures tends to lie above the one at 300 K.", "The measured isotropic chemical shift of its Si atoms is −93 ppm, relative to tetramethylsilane, by magic-angle-spinning NMR, on a synthetic sample (Smith et al., American Mineralogist, 1983).", "The measured span of the chemical-shift tensor of its Si atoms is 95 ppm, by magic-angle-spinning NMR, on a synthetic sample (Smith et al., American Mineralogist, 1983).", "A measured enthalpy of formation is usually for about 298 K, and from the elements in their standard states. It includes zero-point motion and the heat that the compound and its elements take up from 0 K, which a calculated formation energy leaves out.", "Measured: density 2.454 g/cm³ (orthorhombic).", "Measured: formation enthalpy -2560 kJ/mol (powder, 298.15 K, hydrofluoric acid solution calorimetry).", "Measured: formation enthalpy -602.5 kcal/mol, or -2.903 eV/atom (298 K, crystalline, from the elements).", "Measured: formation enthalpy -602.5 kcal/mol (298 K, crystalline, from the elements).", "Measured: volume 11.23 Å³/atom (293 K, diffraction)."], "notes_on_the_results": {"notes": ["Through its 4 O, Li shares an edge with 1 Li, and corners with 4 Li (Li–O–Li 98 to 100°) and 5 Si. Through its 4 O, Si shares corners with 5 Li and 3 Si (Si–O–Si 130 to 160°).", "Another structure of this formula, a measured one (COD 9007747) in space group Pbcn, lies 4 meV per atom above the crystal, which counts as a tie, and its volume is about 2% smaller.", "The relaxed crystal is itself among the listed phases, one from the Materials Project, and the Materials Project or the COD lists a sample in its space group.", "No moments survive from a start with parallel spins.", "The band gap is indirect, from a point near k = (0.39, 1, 0) to Γ. The least direct gap lies at Γ. Here k is in the reciprocal axes of the conventional cell."]}, "run_times": {"relaxation_and_ground_state": ["r²SCAN single point, 2 runs (18 atoms): 16 s (48 k-points, spin-polarised) and 24 s (200 k-points) on 4 vCPUs (Intel Xeon 6975P-C).", "r²SCAN relaxation (18 atoms, 48 k-points, 5 steps): 8 s on 4 vCPUs (AMD EPYC 9R45).", "r²SCAN single point with band energies, 2 runs (18 atoms, 48 k-points): 7 s (bands at 11 k-points) and 37 s (bands at 63 k-points) on 4 vCPUs.", "Together these used 6.1 vCPU-minutes."]}}